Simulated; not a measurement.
{"formula": "KLu(C2O4)2·4H2O", "space_group": "I4_1/a", "property": "refractive index and optical absorption", "method": {"name": "r²SCAN+rVV10 by independent particles, moved to HSE06's gap, without excitons, local fields, phonons or spin–orbit coupling", "program": "dft", "known_error": "In our tests on 54 crystals with direct gaps over 1.2 eV, it missed the refractive index measured below the gap by 3% on average, while Abbe numbers were about a quarter too high, and absorption near the edge was often only half the measured."}, "notes": ["r²SCAN puts lutetium's filled 4f level too high, so it may form the valence top here or mix into it, where a real crystal's doesn't.", "The remaining notes are on the crystal's structure and ground state.", "The gap in r²SCAN+rVV10 is typically 20 to 30% too narrow, by our tests."], "values": {"refractive_index_at_long_wavelengths": 1.56, "electronic_permittivity": 2.44, "refractive_index_at_589_nm": 1.58, "refractive_index_at_589_nm_by_polarisation": {"across c": 1.58, "along c": 1.57}, "birefringence_at_long_wavelengths": 0.005, "birefringence_at_589_nm": 0.008, "abbe_number": 55, "onset_of_direct_absorption_at_1_per_μm_eV": 5.75, "onset_above_band_gap_eV": 0.46, "onset_of_direct_absorption_at_10_per_μm_eV": 6.45, "direct_absorption_at_589_nm_per_μm": 0, "efficiency_of_an_ideal_solar_cell_0.5_μm_thick_by_direct_absorption_percent": 0.0}, "structure": {"origin_choice": 2, "cell": {"a": 11.264, "c": 8.66}, "sites": [["K", "4a", 0, 0.25, 0.125], ["Lu", "4b", 0, 0.25, 0.625], ["H", "16f", 0.0912, 0.006, 0.8632], ["H", "16f", 0.1684, 0.4991, -0.0125], ["C", "16f", 0.0041, 0.4763, 0.4172], ["O", "16f", 0.004, 0.053, 0.6887], ["O", "16f", 0.0107, 0.3665, 0.4022], ["O", "16f", 0.1478, 0.4561, 0.0822]], "relaxed_in": "r²SCAN+rVV10", "starting_structure": "a measured one from the Crystallography Open Database"}, "ground_state": {"method": "r²SCAN+rVV10", "program": "dft", "energy_above_hull_meV_per_atom": 31, "magnetic_order": "none"}, "notes_on_the_results": {"notes": ["Every transition is moved up by 1.38 eV, which makes the least direct gap 5.31 eV, as in HSE06. That is also its band gap, to within 0.02 eV.", "The transition across r²SCAN+rVV10's least direct gap, at Γ, is weak: its Kane energy 2|p|²/m is 0.01 eV, as a mean over polarisations (0.02 across c and 0.00 along c). That is summed over the 2 transitions within about 0.03 eV of the lowest. The first transition at that point whose mean Kane energy is 1 eV or more lies 1.25 eV higher.", "Direct absorption that is under 1 per μm, but can still matter in a thick piece, begins at the least direct gap of 5.31 eV.", "Some polarisation reaches 1 per μm at 5.55 eV, and each has done so by 5.71 eV. But they don't all reach it at once until 6.00 eV. By axis, it is first reached at 5.71 eV across c and 5.55 eV along c.", "Up to 12 eV, the mean ε₂, smoothed by 0.1 eV, has peaks of 1.9 at 6.7 eV, 1.1 at 7.3 eV, 2.7 at 9.6 eV and 2.3 at 10.0 eV.", "The onsets share the error of HSE06's gap. In our tests on crystals other than halides to which it gave 4 to 6 eV, HSE06 missed 14 measured band gaps by 0.4 eV on average, nearly always too narrow, and 28 edges of absorption by as much, either way."]}, "run_times": {"this_property": ["HSE06 single point with band energies (52 atoms, 3×3×3 k-mesh, bands at 5 k-points): 46 s on 16 vCPUs (AMD EPYC).", "r²SCAN+rVV10 single point with independent-particle optics (52 atoms, 32 k-points, 16-point k-mesh for the optics, 270 bands, k·p interpolation between the k-points): 37 s on 16 vCPUs (AMD EPYC).", "r²SCAN+rVV10 single point with independent-particle optics (52 atoms, 32 k-points, 1 k-point for the optics, 90 empty bands): 30 s on 16 vCPUs (AMD EPYC).", "Together these used 30 vCPU-minutes."]}}